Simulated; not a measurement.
{"formula": "CoMnSc2O6", "space_group": "P2_1/c", "property": "lattice thermal conductivity", "of": {"temperature_K": 300}, "method": {"name": "the phonons' Boltzmann equation with three-phonon, four-phonon and isotope scattering but none by spins, and wave-like tunnelling between branches, on forces from r²SCAN+U", "program": "The DFT code, phono3py 4.13 and FourPhonon 1.3, with our own scripts for the force constants", "known_error": "In our test of r²SCAN near 300 K on 44 crystals that are bonded in three dimensions, it lay typically 13% above single crystals' measured values and 50% above polycrystals', and one in ten was off by a factor of 2. None of those was a metal or a magnet, or held hydrogen."}, "notes": ["The crystal is taken as perfectly ordered, and any mixing of its elements on one kind of site, as in a solid solution, would usually lower the conductivity, and greatly if their masses differ widely.", "The conductivity is a mean over directions, for the perfect lattice as it is at 0 K, whether or not that survives to this temperature.", "The force constants were fitted to the forces in 70 randomly displaced supercells, with Born charges found by perturbation theory with PBEsol+U, on the crystal as relaxed in that, with a U of 3.32 eV on Co and 3.9 eV on Mn.", "The forces are those of the ferromagnetic state that was calculated, at 0 K. Heat that the spins carry is left out, and so is their scattering of phonons. That scattering would lower the lattice's part, above all where the spins are disordered. In our test at 300 K, MnF₂, MnO and MnTe, and NiO and Fe₂O₃ with a U, came out at 0.7 to 1.4 times their measured conductivities, but Cr₂O₃ at 3.4 times.", "The strongest bonds set the cubic forces' share, which says little of a loosely held atom.", "The carriers' medians are weighted by the heat that each mode carries, and that of the free path needn't be the product of the other two. These medians follow whichever modes still carry the heat, so more scattering can raise them.", "Branches are counted from the lowest at each wavevector.", "The phonons' mesh has 315 wavevectors, and a listed mode's share of the heat is that of all its equivalent wavevectors together. The modes nearest Γ also stand for the longer waves that the mesh misses, so their shares, and those of the lowest frequencies, depend on the mesh.", "Tunnelling between branches is in the conductivity, and is left out of the shares of the heat and of the medians.", "An element's sites are numbered in the order in which the structure lists them.", "The heat capacity and the diffusivity too are the vibrations' alone.", "Wavevectors q are in the reciprocal axes of the conventional cell.", "The remaining notes are on the crystal's structure and ground state.", "In our tests on oxides, the gap in r²SCAN with a U missed measured ones by 0.5 eV on average, and was about as often too wide as too narrow.", "r²SCAN+U can choose the wrong magnetic order, or give one to a crystal that really has none."], "caution": "Some of these results are doubtful; see the notes after them.", "structure": {"cell": {"a": 5.009, "b": 5.35, "c": 8.937, "beta": 123.25}, "sites": [["Co", "2a", 0, 0, 0], ["Mn", "2d", 0.5, 0, 0.5], ["Sc", "4e", 0.2153, 0.0736, 0.7444], ["O", "4e", 0.1329, 0.1839, 0.436], ["O", "4e", 0.2432, 0.7052, 0.419], ["O", "4e", 0.4074, 0.0647, 0.2647]], "relaxed_in": "r²SCAN+U (U = 2.3 eV on Co and 1.7 eV on Mn)", "starting_structure": "a guess, made by putting other elements into a known structure and scaling its cell"}, "values": {"conductivity_W_per_m_K": 4.2, "conductivity_by_axis_W_per_m_K": {"a": 4.5, "b": 4.7, "c": 3.9}, "principal_conductivities_W_per_m_K": [3.4, 4.5, 4.7], "isotopically_pure_conductivity_W_per_m_K": 4.2, "conductivity_in_100_nm_grains_W_per_m_K": 3.4, "conductivity_by_axis_within_one_100_nm_grain_W_per_m_K": {"a": 3.6, "b": 3.7, "c": 3.0}, "frequency_below_which_heat_is_carried_in_100_nm_grains_cm-1": {"50%": 100, "90%": 330}, "percent_of_heat_by_the_lowest_three_branches_in_100_nm_grains": 55, "lattice_thermal_diffusivity_mm2_per_s": 1.4, "isochoric_heat_capacity_MJ_per_m3_K": 3.13, "heat_carriers": {"median_free_path_nm": 18, "median_speed_km_per_s": 3.8, "median_lifetime_ps": 4.7, "percent_of_heat_capacity_that_carries_half_the_heat": 0.56}, "frequency_below_which_heat_is_carried_cm-1": {"50%": 80, "90%": 294}, "percent_of_heat_by_frequency_cm-1": {"0 to 50": 20, "50 to 100": 40, "100 to 150": 12, "150 to 200": 7, "200 to 250": 6, "250 to 300": 4, "300 to 350": 3, "350 to 400": 1, "400 to 450": 1, "over 450": 4}, "percent_of_heat_by_branch": {"1": 21, "2": 23, "3": 21, "4": 5, "5": 1, "6": 1, "7 to 60": 27}, "modes_that_carry_the_most_heat": [{"branch": 3, "at": "q = (0, 1/7, 0)", "equivalent_wavevectors": 2, "frequency_cm-1": 80, "speed_km_per_s": 8.8, "lifetime_ps": 10, "percent_of_heat": 6.2}, {"branch": 2, "at": "q = (1/9, 1/7, −1/5)", "equivalent_wavevectors": 4, "frequency_cm-1": 55, "speed_km_per_s": 4.3, "lifetime_ps": 19, "percent_of_heat": 4.2}, {"branch": 3, "at": "q = (1/9, 0, −1/5)", "equivalent_wavevectors": 2, "frequency_cm-1": 65, "speed_km_per_s": 7.7, "lifetime_ps": 9.4, "percent_of_heat": 3.5}, {"branch": 3, "at": "q = (1/9, 0, 0)", "equivalent_wavevectors": 2, "frequency_cm-1": 66, "speed_km_per_s": 7.4, "lifetime_ps": 9.2, "percent_of_heat": 3.3}, {"branch": 1, "at": "q = (0, 1/7, 0)", "equivalent_wavevectors": 2, "frequency_cm-1": 38, "speed_km_per_s": 4.2, "lifetime_ps": 25, "percent_of_heat": 3.3}, {"branch": 1, "at": "q = (0, 0, 1/5)", "equivalent_wavevectors": 2, "frequency_cm-1": 33, "speed_km_per_s": 4.0, "lifetime_ps": 29, "percent_of_heat": 3.1}, {"branch": 2, "at": "q = (1/9, 1/7, 0)", "equivalent_wavevectors": 4, "frequency_cm-1": 56, "speed_km_per_s": 4.4, "lifetime_ps": 11, "percent_of_heat": 2.5}, {"branch": 1, "at": "q = (1/9, 0, −1/5)", "equivalent_wavevectors": 2, "frequency_cm-1": 31, "speed_km_per_s": 3.6, "lifetime_ps": 28, "percent_of_heat": 2.4}], "heat_capacity_weighted_anharmonic_linewidth_percent_of_frequency": 3.0, "cubic_forces_at_classical_thermal_displacements_percent_of_harmonic": 14, "four_phonon_percent_of_heat_carrying_phonons_scattering": 13, "tunnelling_percent_of_conductivity": 19}, "ground_state": {"method": "r²SCAN+U", "program": "dft", "energy_above_hull_meV_per_atom": 33, "magnetic_order": "ferromagnetic"}, "notes_on_the_results": {"notes": ["Those differ slightly, which adds to the error of any difference between the runs, and can by itself fail a check.", "The direction of the lowest principal value lies 4° from the normal to a and b.", "The conductivity would be 14% higher without four-phonon scattering, and unchanged in the relaxation-time approximation.", "Our own correction for the longest sound waves, which phono3py's mesh samples poorly, gives 15% of the conductivity.", "The grains' walls are taken to scatter every phonon. The conductivity in grains includes 0.79 W/(m K) of tunnelling, which was calculated again with the walls' scattering added to the modes' widths. The values by axis within one grain include tunnelling.", "Tunnelling isn't calculated again for the mean values without four-phonon scattering and with one isotope of each element, but is held at 0.79 W/(m K).", "By the fitted force constants, the lowest optical mode at Γ is 99 cm⁻¹, with 45% of its kinetic energy on O (28% on O1 and 16% on O2), 27% on Sc, 17% on Mn and 11% on Co; and the lowest mode of the waves that double the cell, at q = (0, 0, 1/2), is 79 cm⁻¹, moving the atoms mostly along a, with 35% of its kinetic energy on O (15% on O1 and 11% on O2), 30% on Sc, 21% on Co and 15% on Mn. A mode can be low because its atoms are heavy, so these shares needn't show which atom is held most loosely.", "A separate calculation of its harmonic spectrum, by frozen waves, found no imaginary mode at its own wavevectors."]}, "run_times": {"this_property": ["Drawing of randomly displaced supercells: 2 s on 4 vCPUs (AMD EPYC).", "r²SCAN+U single point, 72 runs (spin-polarised): from 34 s (60 atoms, 12 k-points) to 40 min (100 atoms, 12 k-points) on 16 vCPUs, summing to 5.6 h.", "r²SCAN+U single point, with its SCF unconverged, 2 runs (100 atoms, spin-polarised): 16 min (2×2×2 k-mesh) and 18 min (8 k-points) on 16 vCPUs.", "r²SCAN+U single point, 2 runs (100 atoms, spin-polarised): 55 min (8 k-points) and 60 min (2×2×2 k-mesh) on 32 vCPUs (Intel Xeon).", "PBEsol+U single point, 4 runs (20 atoms, spin-polarised): from 8 s (24 k-points, light settings) to 26 s (60 k-points) on 4 vCPUs (Intel Xeon), summing to 59 s.", "PBEsol+U single point (20 atoms, 200 k-points, spin-polarised): 13 s on 16 vCPUs (AMD EPYC).", "PBEsol+U search for the lowest filling of the orbitals, 2 runs (20 atoms, spin-polarised, light settings): 15 s (18 k-points) and 2.3 min (12 k-points) on 4 vCPUs (Intel Xeon).", "PBEsol+U relaxation (20 atoms, 60 k-points, spin-polarised, 6 steps): 31 s on 16 vCPUs (Intel Xeon).", "PBEsol+U single point with band energies, 4 runs (20 atoms, 200 k-points, spin-polarised): from 20 s (bands at 126 k-points) to 44 s (bands at 85 k-points) on 16 vCPUs, summing to 1.9 min.", "PBEsol+U DFPT permittivity and Born charges with their ground state (20 atoms, 120 k-points, further k-points of its own for the field's response, spin-polarised): 2.8 min on 16 vCPUs (AMD EPYC).", "phono3py and FourPhonon, phonon Boltzmann transport with three-phonon scattering and randomly sampled four-phonon processes, after a fit of force constants to given forces (20 atoms, 315 three-phonon q-points): 5.4 min on 16 vCPUs (Intel Xeon).", "Together these used 163 vCPU-hours."]}}